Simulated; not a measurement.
{"formula": "ZnC6H2O4N2·2H2O", "space_group": "P-1", "property": "Bader charges", "method": {"name": "r²SCAN+rVV10, with Bader's analysis of the density", "program": "our DFT code", "known_error": "In our tests on over 100 crystals, our DFT code's and VASP's mean charges of an element differed by 0.01 e in the median, and by about 0.3 e at most, in perchlorates, where our DFT code's match a calculation with all the electrons."}, "notes": ["Sites are numbered by element in the order of the structure's list, and are given only where an element's atoms differ by 0.05 e or more.", "A Bader charge is not an oxidation state: in a salt it's usually smaller, and in an alloy it also counts how the atoms share the space.", "Our own script averages the atoms' charges, and gives any maximum of the density on a bond between two like atoms of a non-metal or metalloid to those atoms.", "The remaining notes are on the crystal's structure and ground state.", "The gap in r²SCAN+rVV10 is typically 20 to 30% too narrow, by our tests."], "structure": {"cell": {"a": 4.973, "b": 6.392, "c": 7.007, "alpha": 100.38, "beta": 102.99, "gamma": 112.57}, "sites": [["Zn", "1a", 0, 0, 0], ["C", "2i", 0.0938, 0.8758, 0.3796], ["C", "2i", 0.1058, 0.8575, 0.576], ["C", "2i", 0.2151, 0.7454, 0.247], ["O", "2i", 0.1916, 0.7724, 0.0697], ["O", "2i", 0.3351, 0.6288, 0.3233], ["O", "2i", 0.4365, 0.287, 0.1323], ["N", "2i", 0.0132, 0.9832, 0.695], ["H", "2i", 0.1978, 0.7459, 0.6371], ["H", "2i", 0.4274, 0.436, 0.1912], ["H", "2i", 0.4182, 0.6934, 0.9452]], "relaxed_in": "r²SCAN+rVV10", "starting_structure": "a measured one from the Crystallography Open Database"}, "values": {"mean_charges_e": {"Zn": 1.4, "C": 0.97, "O": -1.26, "N": -1.31, "H": 0.49}, "charges_of_unlike_sites_e": {"C1": 0.55, "C2": 0.59, "C3": 1.78, "H1": 0.18, "H2": 0.65, "H3": 0.64}, "mean_basin_volumes_Å3": {"Zn": 9.1, "C": 7.3, "O": 16.1, "N": 12.7, "H": 2.7}}, "ground_state": {"method": "r²SCAN+rVV10", "program": "our DFT code", "energy_above_hull_meV_per_atom": 150, "magnetic_order": "none"}, "notes_on_the_results": {"notes": ["The remaining notes are on the crystal's structure and ground state.", "Its volume ends 6% smaller than in the measured structure from which it began. The calculation leaves out thermal and zero-point expansion."]}, "run_times": {"this_property": ["Our DFT code, r²SCAN+rVV10 single point with Bader charges (21 atoms, 240 k-points): 17 s on 16 vCPUs (AMD EPYC)."]}}